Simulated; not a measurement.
{"material": "Amm2 BaTiO₃(010) on Pnma GeSe(001)", "family": "junctions of semiconductors and insulators", "design": {"substrate": "GeSe", "film": "BaTiO3 Amm2", "fit": 1}, "method": "One abrupt interface between two stoichiometric slabs in vacuum, at 0 K, with the film strained to the substrate. Indices are on the axes of each space group's standard setting. Each crystal was relaxed beforehand in r²SCAN+rVV10 in VASP. The learned potential PET-MAD ranked its faces and endings, and with D3 chose the arrangement, and but for magnetic metals and some other magnets set the film's thinning and inner displacements and each slab's far face, which DFT holds as they are. r²SCAN+rVV10 in our DFT code (PAW, 480 eV, dipole correction) relaxed up to 6 Å on each side of the interface, and the same atoms of each slab alone, for up to three pairs of endings. The values are those of the pair with the highest work of separation less the cost of its two cuts, which is the potential's less what the bare slabs gain in DFT. Band edges are those of the unstrained bulk crystals in HSE06, plus any spin–orbit shift from r²SCAN in VASP, lined up by the atoms' potentials in each slab's middle, and followed to the interface along any field there.", "check_against_measurements": {"summary": "The valence offsets were compared with published measurements on 103 pairs, whatever face was measured, and the conduction offsets on 40, many of them derived from measured gaps. They were 0.91 and 0.93 eV off (root mean square). Half of the valence offsets were within 0.38 eV, but 19 missed by over 1 eV, and the worst by 3.9 eV. Sorted afterwards, those with a face that is said to be made neutral by a partly filled plane, or with a warning of a field, did no better than predicting no change, and those with a gap of over 6 eV were about 1.2 eV off. The work and the dipole are unchecked. About a fifth of the library was added after this comparison: most of its magnets, ordered alloys and semimetals, every crystal of over 24 atoms, and those with Pr, Nd or a noble gas.", "properties": {"valence offset": {"bar": "missed, with a mean error in a change of 0.92 eV, against a bar of 0.35 and 1.76 for predicting no change", "least_change_taken_as_resolved": "0.95 eV"}, "conduction offset": {"bar": "missed, with a mean error in a change of 0.70 eV, against a bar of 0.35 and 1.42 for predicting no change", "least_change_taken_as_resolved": "0.95 eV"}}}, "warnings": ["Nothing tests how far the two crystals would react in time, or whether this interface could be grown. Other faces, endings or oxygen contents can give very different values."], "caution": "Some of these results are doubtful; see the notes after them.", "substrate": {"formula": "GeSe", "space_group": "Pnma", "lattice_lengths_A": [10.904, 3.785, 4.571], "face": "(001)", "cells_in_the_ending": 1, "outer_planes_before_relaxing": "Ge, Se₂ at 1.8 Å, Ge at 2.3 Å", "on_the_relaxed_bare_face": "each element's outermost atom lies at a depth of 0.0 Å for Ge and 1.2 Å for Se", "hse06_gap_eV": 1.33, "r2scan_rvv10_gap_without_spin_orbit_coupling_eV": 1.04, "spin_orbit_coupling_included": true, "bare_ionisation_energy_eV": 4.86, "bare_electron_affinity_eV": 3.53}, "film": {"formula": "BaTiO3", "space_group": "Amm2", "lattice_lengths_A": [3.972, 5.668, 5.683], "face": "(010)", "cells_in_the_ending": 1, "outer_planes_before_relaxing": "O, BaTiO at 1.4 Å, O₂ at 2.8 Å (the cut goes through a plane of O₂, and leaves it partly filled, with O)", "on_the_relaxed_bare_face": "each element's outermost atom lies at a depth of 0.0 Å for O, 1.1 Å for Ba and 1.3 Å for Ti", "note": "The lattice lengths are the unstrained crystal's, and the bare levels the strained film's.", "hse06_gap_eV": 3.52, "r2scan_rvv10_gap_without_spin_orbit_coupling_eV": 2.44, "spin_orbit_coupling_included": true, "bare_ionisation_energy_eV": 7.21, "bare_electron_affinity_eV": 3.69}, "fit": "2 cells of BaTiO₃(010) on 1 of GeSe(001), with [100] along [010], in 41.3 Å² and 110 atoms; the film is strained by −4.1% and −4.7% in the plane and +2.8% along its normal", "values": {"valence_offset_eV": -2.62, "conduction_offset_eV": -0.44, "work_of_separation_J_per_m2": 0.7, "shortest_distance_across_A": 1.84, "interface_dipole_eV": -0.28, "alignment": "staggered (type II), with the lower conduction edge in BaTiO₃ and the higher valence edge in GeSe"}, "standard_errors": {}, "definitions": {"valence_offset_eV": "The film's valence edge less the substrate's.", "conduction_offset_eV": "The film's conduction edge less the substrate's.", "work_of_separation_J_per_m2": "The energy to part the interface into two relaxed slabs, with the film still strained.", "shortest_distance_across_A": "The shortest distance between an atom of the substrate and one of the film.", "interface_dipole_eV": "How far joining raises the film's levels against the substrate's, from where a common vacuum level puts them."}, "search": ["the learned potential PET-MAD, with D3's dispersion, relaxed 32 placings, and has a work of separation of 0.66 J/m² for this one", "GeSe ends, before relaxing and in one cell of its face, in Ge, Se₂ at 1.8 Å, Ge at 2.3 Å", "BaTiO₃ ends, before relaxing and in one cell of its face, in O, BaTiO at 1.4 Å, O₂ at 2.8 Å (the cut goes through a plane of O₂, and leaves it partly filled, with O)"], "other_endings": [], "bonding": "shortest distance across 1.84 Å (O–Ge, the film's atom first); contacts within 1.17 times their covalent radii and 0.7 Å of both atoms' shortest: O–Ge 2.4 per nm² at 1.84 Å, Ti–Se 2.4 per nm² at 3.24 Å, Ba–Se 4.8 per nm² at 3.50 Å", "structure": {"cell_A": [[3.785, 0.0, 0.0], [0.0, 10.904, 0.0], [0.0, 0.0, 57.6]], "symbols": "Ge Se Se Ge Ge Se Se Ge Ge Se Se Ge Ge Se Se Ge Ge Se Se Ge Ge Se Se Ge Ge Se Se Ge Ge Se Se Ge Ge Se Se Ge Ge Se Se Ge O Ba Ti O O O Ba Ti O O O Ba Ti O O O Ba Ti O O O Ba Ti O O O Ba Ti O O O Ba Ti O O O Ba Ti O O O Ba Ti O O O Ba Ti O O O Ba Ti O O O Ba Ti O O O Ba Ti O O O Ba Ti O O", "substrate_atoms": 40, "positions_from_the_learned_potential_A": [[2.84, 0.51, 6.68], [0.95, 1.53, 8.04], [2.84, 9.2, 7.96], [0.94, 4.1, 8.51], [0.94, 9.58, 9.64], [2.84, 3.81, 10.18], [0.95, 7.09, 10.26], [2.84, 1.29, 10.83], [2.84, 6.82, 11.95], [0.95, 1.61, 12.51], [2.84, 9.29, 12.62], [0.95, 4.11, 13.1], [0.95, 9.56, 14.32], [2.84, 3.84, 14.8], [0.95, 7.06, 14.9], [2.84, 1.34, 15.38], [2.84, 6.8, 16.61], [0.95, 1.61, 17.09], [2.84, 9.29, 17.19], [0.95, 4.11, 17.67], [0.95, 9.56, 18.89], [2.84, 3.84, 19.37], [0.95, 7.06, 19.47], [2.84, 1.34, 19.95], [2.84, 6.8, 21.18], [0.95, 1.61, 21.66], [2.84, 9.29, 21.76], [0.95, 4.11, 22.24], [0.95, 9.56, 23.46], [2.84, 3.84, 23.94], [0.95, 7.07, 24.03], [2.84, 1.33, 24.54], [2.84, 6.85, 25.74], [0.95, 1.63, 26.25], [2.84, 9.41, 26.15], [0.95, 4.24, 27.85], [0.95, 10.31, 27.58], [2.84, 3.5, 29.34], [0.95, 6.98, 28.33], [2.84, 7.84, 29.66], [2.84, 0.83, 50.92], [0.95, 10.38, 49.86], [2.84, 2.01, 49.61], [0.95, 2.4, 49.76], [2.84, 0.87, 48.22], [2.84, 3.65, 48.23], [0.95, 2.19, 46.74], [2.84, 4.82, 46.79], [0.95, 10.45, 46.77], [2.84, 3.62, 45.34], [2.84, 0.89, 45.3], [0.95, 10.35, 43.86], [2.84, 2.1, 43.86], [0.95, 2.26, 43.86], [2.84, 0.89, 42.43], [2.84, 3.62, 42.38], [0.95, 2.17, 40.95], [2.84, 4.83, 40.95], [0.95, 10.44, 40.95], [2.84, 3.62, 39.51], [2.84, 0.89, 39.47], [0.95, 10.35, 38.03], [2.84, 2.1, 38.03], [0.95, 2.26, 38.03], [2.84, 0.86, 36.59], [2.84, 3.56, 36.52], [0.95, 2.19, 35.07], [2.84, 4.78, 35.1], [0.95, 10.42, 35.12], [2.84, 3.66, 33.63], [2.84, 0.86, 33.65], [0.95, 10.32, 31.84], [2.84, 1.98, 32.19], [0.95, 2.35, 32.15], [2.84, 0.75, 30.95], [2.84, 6.29, 50.92], [0.95, 4.93, 49.86], [2.84, 7.46, 49.61], [0.95, 7.85, 49.76], [2.84, 6.32, 48.22], [2.84, 9.1, 48.23], [0.95, 7.64, 46.74], [2.84, 10.28, 46.79], [0.95, 5.0, 46.77], [2.84, 9.07, 45.34], [2.84, 6.34, 45.3], [0.95, 4.9, 43.86], [2.84, 7.55, 43.86], [0.95, 7.71, 43.86], [2.84, 6.34, 42.43], [2.84, 9.07, 42.38], [0.95, 7.63, 40.95], [2.84, 10.28, 40.95], [0.95, 4.98, 40.95], [2.84, 9.07, 39.51], [2.84, 6.34, 39.47], [0.95, 4.9, 38.03], [2.84, 7.55, 38.03], [0.95, 7.71, 38.03], [2.84, 6.32, 36.63], [2.84, 9.05, 36.52], [0.95, 7.64, 35.24], [2.84, 10.34, 35.13], [0.95, 4.99, 35.15], [2.84, 9.08, 33.66], [2.84, 6.29, 33.71], [0.95, 4.92, 31.86], [2.84, 7.57, 32.53], [0.95, 7.77, 32.29], [2.84, 6.5, 30.92]], "relaxed_positions_A": [[2.84, 0.51, 6.68], [0.95, 1.53, 8.04], [2.84, 9.2, 7.96], [0.94, 4.1, 8.51], [0.94, 9.58, 9.64], [2.84, 3.81, 10.18], [0.95, 7.09, 10.26], [2.84, 1.29, 10.83], [2.84, 6.82, 11.95], [0.95, 1.61, 12.51], [2.84, 9.29, 12.62], [0.95, 4.11, 13.1], [0.95, 9.56, 14.32], [2.84, 3.84, 14.8], [0.95, 7.06, 14.9], [2.84, 1.34, 15.38], [2.84, 6.8, 16.61], [0.95, 1.61, 17.09], [2.84, 9.29, 17.19], [0.95, 4.11, 17.67], [0.95, 9.56, 18.89], [2.84, 3.84, 19.37], [0.95, 7.06, 19.47], [2.84, 1.34, 19.95], [2.84, 6.8, 21.18], [0.95, 1.61, 21.66], [2.84, 9.29, 21.76], [0.95, 4.11, 22.24], [0.95, 9.56, 23.46], [2.84, 3.84, 23.94], [0.95, 7.05, 24.03], [2.84, 1.34, 24.54], [2.84, 6.82, 25.73], [0.95, 1.65, 26.28], [2.84, 9.4, 26.09], [0.95, 4.22, 27.81], [0.95, 10.28, 27.54], [2.84, 3.45, 29.29], [0.95, 6.96, 28.32], [2.84, 7.84, 29.67], [2.84, 0.84, 50.9], [0.95, 10.39, 49.85], [2.84, 2.01, 49.6], [0.95, 2.4, 49.75], [2.84, 0.87, 48.2], [2.84, 3.65, 48.22], [0.95, 2.19, 46.72], [2.84, 4.83, 46.78], [0.95, 10.45, 46.76], [2.84, 3.62, 45.33], [2.84, 0.9, 45.28], [0.95, 10.36, 43.85], [2.84, 2.1, 43.85], [0.95, 2.26, 43.85], [2.84, 0.89, 42.41], [2.84, 3.62, 42.37], [0.95, 2.18, 40.94], [2.84, 4.83, 40.94], [0.95, 10.44, 40.93], [2.84, 3.62, 39.5], [2.84, 0.9, 39.45], [0.95, 10.36, 38.02], [2.84, 2.1, 38.02], [0.95, 2.26, 38.02], [2.84, 0.86, 36.59], [2.84, 3.57, 36.52], [0.95, 2.19, 35.06], [2.84, 4.79, 35.08], [0.95, 10.42, 35.12], [2.84, 3.67, 33.61], [2.84, 0.86, 33.65], [0.95, 10.32, 31.82], [2.84, 1.99, 32.19], [0.95, 2.34, 32.15], [2.84, 0.76, 30.95], [2.84, 6.29, 50.9], [0.95, 4.94, 49.85], [2.84, 7.46, 49.6], [0.95, 7.86, 49.75], [2.84, 6.32, 48.2], [2.84, 9.1, 48.22], [0.95, 7.65, 46.72], [2.84, 10.28, 46.78], [0.95, 5.0, 46.76], [2.84, 9.07, 45.33], [2.84, 6.35, 45.28], [0.95, 4.9, 43.85], [2.84, 7.56, 43.85], [0.95, 7.71, 43.85], [2.84, 6.35, 42.41], [2.84, 9.07, 42.37], [0.95, 7.63, 40.94], [2.84, 10.28, 40.94], [0.95, 4.99, 40.93], [2.84, 9.07, 39.5], [2.84, 6.35, 39.45], [0.95, 4.9, 38.02], [2.84, 7.56, 38.02], [0.95, 7.71, 38.02], [2.84, 6.33, 36.62], [2.84, 9.05, 36.52], [0.95, 7.64, 35.21], [2.84, 10.34, 35.11], [0.95, 4.98, 35.14], [2.84, 9.09, 33.64], [2.84, 6.3, 33.71], [0.95, 4.92, 31.85], [2.84, 7.56, 32.49], [0.95, 7.76, 32.28], [2.84, 6.47, 30.91]], "largest_force_eV_per_A": 0.016}, "notes_on_the_results": {"warnings": ["In the slab of BaTiO₃, the elements' potentials have shifted from the bulk's by amounts that differ by 0.46 eV, and their mean places its edges.", "BaTiO₃'s bare levels, and so the dipole, are those of its partly filled plane, and may be far from a real surface's. So may the line-up, where the crystals hardly bond.", "The joined cell has rearranged, moving an atom of Ge in GeSe by 1.2 Å, and another search could end elsewhere.", "The calculated cell of GeSe differs in shape from its measured one by over 5%, so the fit and the strains may not be the real crystal's."]}, "run_times": ["structure search with the learned potential PET-MAD and D3 (110 atoms): 379 s on 16 vCPUs (AMD EPYC).", "r²SCAN+rVV10 potentials and edges of a bulk crystal in our DFT code, 2 runs (5 to 8 atoms): 7 to 17 s each on 16 vCPUs (AMD EPYC, Intel Xeon).", "HSE06 band edges of a bulk crystal in our DFT code, 2 runs (5 to 8 atoms): 10 to 19 s each on 16 vCPUs (AMD EPYC, Intel Xeon).", "r²SCAN+rVV10 relaxation of a slab in our DFT code, 3 runs (40 to 110 atoms): 48 to 544 s each on 16 vCPUs (Intel Xeon).", "r²SCAN+rVV10 single point of a slab in our DFT code, 3 runs (40 to 110 atoms): 41 to 237 s each on 16 vCPUs (Intel Xeon)."]}